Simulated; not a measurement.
{"material": "amorphous In₃₇Ga₃₅Sn₂₈ oxide", "family": "amorphous oxide semiconductors", "design": {"base": "In", "second": "Ga", "second_percent": 35, "third": "Sn", "third_percent": 28, "fourth": null, "fourth_percent": 0}, "nominal_atomic_percent": {"Ga": 13.26, "In": 14.02, "O": 62.12, "Sn": 10.61}, "method": "One cell of this glass, which learned potentials quenched from the melt and DFT then relaxed. One cell's values scatter about the glass's. Springs kept the hot anions from pairing. So fast a quench leaves more disorder than a real glass has, and the composition may really crystallise or unmix. VASP then calculated the cells in r²SCAN+rVV10 at one k-point, without spin. A cell counts as relaxed if no force is over 0.15 eV/Å. A learned potential proposes how the ions follow a strain or a field, and directions in which it slides are pinned. That can leave one cell's modulus a fifth too high. The moduli are Voigt's averages, an upper bound. Neighbours are counted within 1.32 times the cation's usual distance to its three nearest anions, and their means are over the cations. The mean bond length averages each kind of bond's median. The formation energy is from the elements' crystals and molecules, whose runs had their own cutoff and k-meshes, with no correction. The electrons' responses are plain r²SCAN's. The spectrum is of independent electrons on a finer mesh, with the empty bands raised by HSE06's shift. Tauc's line is fitted where α is 30,000 to 200,000 per cm, and no gap is given where it ends well below the cells' lowest transitions. The index is at 633 nm, from ε∞ in a finite field, with that spectrum's dispersion.", "check_against_measurements": {"summary": "Against measurements on dense films and bulk glasses of oxides and oxynitrides, this method's mean error, and its root-mean-square error in a change, were: density 1% low and 5% (45 cases); Young's modulus 18% low and 21% (29 cases); index 1% high and 3% (34 cases); dielectric constant κ 3% low and 37% (76 cases); Tauc gap 13% low and 23% (31 cases, and 1 with no value). Over amorphous materials of all sorts, they were 1% high and 2% for 50 bond lengths, and 1% high and 13% for 53 coordination numbers. No formation energy or thermal conductivity was compared.", "properties": {"density": {"bar": "met", "least_change_taken_as_resolved": "12%"}, "Young's modulus": {"bar": "missed, with an error in a change of 21% (23% among films), against a bar of 11% and 64% for predicting no change", "least_change_taken_as_resolved": "26%"}, "refractive index": {"bar": "missed, with an error in a change of 4.1% among films, against a bar of 3.5% and 19% for predicting no change", "least_change_taken_as_resolved": "7%"}, "dielectric constant κ": {"bar": "missed, with an error in a change of 37% (45% among films), against a bar of 15% and 90% for predicting no change", "least_change_taken_as_resolved": "57%"}, "mean bond length": {"bar": "missed, with an error in a change of 2.7% among films, against a bar of 2% and 22% for predicting no change", "least_change_taken_as_resolved": "4%"}, "mean coordination number": {"bar": "missed, with an error in a change of 13% (15% among films), against a bar of 10% and 69% for predicting no change", "least_change_taken_as_resolved": "17%"}}}, "atoms_in_the_cell": {"Ga": 13, "In": 15, "O": 64, "Sn": 11}, "density_g_per_cm3": 6.447, "youngs_modulus_gpa": 118.218, "mean_coordination": 5.487, "mean_bond_length_angstrom": 2.063, "formation_energy_ev_per_atom": -1.845, "bulk_modulus_gpa": 118.632, "shear_modulus_gpa": 44.312, "failures": [], "structure_from_the_learned_potential": {"cubic_cell_side_angstrom": 10.862, "positions_angstrom": {"Ga": [[8.694, 2.062, 8.722], [3.23, 4.259, 8.696], [1.947, 1.369, 5.283], [10.741, 7.632, 8.881], [2.689, 9.338, 8.364], [0.897, 0.44, 2.765], [8.037, 7.194, 10.477], [8.323, 4.598, 6.323], [5.683, 0.345, 8.275], [9.01, 1.315, 5.145], [3.804, 1.401, 9.959], [4.204, 0.552, 2.048], [4.767, 2.421, 6.343]], "In": [[5.37, 5.212, 4.533], [6.571, 2.896, 0.396], [6.661, 10.363, 0.254], [5.847, 10.251, 4.982], [2.905, 7.49, 3.729], [9.308, 2.055, 1.802], [7.73, 7.536, 5.133], [0.914, 1.03, 8.48], [10.159, 10.201, 10.744], [9.145, 9.528, 2.86], [4.26, 4.973, 1.176], [2.807, 6.682, 6.896], [9.453, 4.497, 10.052], [5.14, 7.957, 8.902], [10.725, 6.442, 5.066]], "O": [[0.07, 9.852, 1.835], [0.408, 1.782, 1.009], [9.997, 8.525, 7.39], [0.339, 4.838, 0.34], [8.822, 8.93, 9.704], [3.146, 2.62, 5.687], [4.779, 3.342, 7.995], [7.834, 3.9, 8.246], [9.556, 10.774, 6.207], [4.365, 6.753, 2.147], [5.14, 3.966, 2.805], [3.773, 0.109, 8.714], [0.473, 8.069, 10.702], [8.028, 5.389, 0.581], [6.384, 9.681, 9.081], [5.214, 0.649, 6.535], [3.978, 8.478, 7.278], [0.89, 6.05, 3.206], [1.392, 2.061, 3.611], [1.482, 7.788, 5.414], [6.013, 3.329, 5.278], [1.832, 4.847, 7.701], [7.315, 0.979, 4.489], [9.775, 8.392, 4.653], [3.47, 8.616, 10.036], [2.0, 7.791, 1.874], [10.037, 3.947, 2.638], [7.241, 9.092, 3.57], [6.754, 6.444, 3.396], [1.577, 7.706, 8.251], [8.514, 0.02, 1.103], [2.52, 10.601, 2.006], [4.987, 9.799, 1.395], [9.207, 2.995, 5.925], [4.653, 0.891, 3.818], [9.808, 0.796, 3.472], [4.685, 8.664, 4.071], [7.635, 3.309, 2.417], [3.486, 1.912, 0.805], [9.441, 7.118, 2.035], [7.541, 0.876, 7.889], [7.135, 9.054, 6.43], [2.281, 2.436, 9.347], [6.046, 1.347, 1.666], [3.597, 6.021, 5.061], [1.551, 10.313, 7.241], [1.345, 10.463, 10.049], [0.93, 4.579, 5.24], [2.938, 4.636, 10.465], [5.72, 1.338, 9.932], [6.774, 6.74, 9.147], [6.762, 5.682, 6.387], [8.797, 5.652, 4.593], [7.0, 8.22, 0.785], [1.336, 10.591, 4.567], [9.527, 6.46, 9.557], [4.313, 5.892, 8.307], [10.36, 3.077, 8.71], [0.727, 1.912, 6.598], [9.918, 5.473, 6.916], [2.433, 4.139, 2.05], [5.612, 4.447, 10.433], [9.797, 0.46, 8.963], [8.53, 2.582, 10.594]], "Sn": [[1.737, 3.195, 0.412], [2.195, 9.234, 0.553], [1.031, 4.0, 3.399], [8.436, 5.325, 2.565], [5.783, 8.135, 2.408], [0.399, 6.655, 1.316], [8.468, 9.867, 7.83], [0.253, 3.816, 6.941], [6.109, 4.952, 8.444], [0.28, 9.467, 5.908], [6.133, 2.296, 3.499]]}}, "structure_relaxed_by_dft": {"cubic_cell_side_angstrom": 10.85, "positions_angstrom": {"Ga": [[8.679, 2.053, 8.709], [3.22, 4.257, 8.691], [1.966, 1.36, 5.276], [10.708, 7.628, 8.868], [2.681, 9.337, 8.352], [0.893, 0.431, 2.761], [8.04, 7.176, 10.489], [8.305, 4.594, 6.324], [5.684, 0.353, 8.259], [8.989, 1.31, 5.145], [3.81, 1.422, 9.932], [4.193, 0.558, 2.048], [4.765, 2.43, 6.344]], "In": [[5.366, 5.22, 4.534], [6.557, 2.909, 0.41], [6.646, 10.362, 0.255], [5.824, 10.236, 4.98], [2.9, 7.503, 3.729], [9.285, 2.036, 1.802], [7.728, 7.531, 5.139], [0.905, 1.034, 8.46], [10.164, 10.191, 10.734], [9.123, 9.512, 2.848], [4.239, 4.971, 1.186], [2.796, 6.68, 6.888], [9.443, 4.473, 10.048], [5.154, 7.956, 8.856], [10.713, 6.438, 5.064]], "O": [[0.069, 9.818, 1.835], [0.4, 1.762, 1.001], [9.968, 8.492, 7.349], [0.335, 4.82, 0.352], [8.855, 8.893, 9.681], [3.135, 2.648, 5.701], [4.78, 3.327, 8.011], [7.829, 3.9, 8.247], [9.542, 10.752, 6.201], [4.37, 6.745, 2.162], [5.129, 3.967, 2.81], [3.777, 0.109, 8.7], [0.491, 8.056, 10.686], [8.006, 5.365, 0.589], [6.407, 9.673, 9.063], [5.196, 0.649, 6.52], [3.976, 8.483, 7.246], [0.872, 6.045, 3.198], [1.407, 2.056, 3.603], [1.481, 7.784, 5.402], [6.025, 3.339, 5.284], [1.823, 4.851, 7.69], [7.291, 0.973, 4.486], [9.762, 8.382, 4.629], [3.495, 8.598, 10.013], [2.023, 7.767, 1.86], [10.021, 3.922, 2.647], [7.225, 9.089, 3.576], [6.753, 6.442, 3.394], [1.564, 7.712, 8.23], [8.509, 0.014, 1.096], [2.511, 10.588, 1.991], [4.966, 9.78, 1.386], [9.193, 2.991, 5.927], [4.62, 0.904, 3.826], [9.796, 0.785, 3.471], [4.67, 8.674, 4.06], [7.621, 3.302, 2.432], [3.482, 1.923, 0.803], [9.422, 7.107, 2.007], [7.533, 0.881, 7.847], [7.113, 9.041, 6.432], [2.274, 2.442, 9.328], [6.035, 1.34, 1.671], [3.594, 6.028, 5.054], [1.542, 10.311, 7.216], [1.365, 10.445, 10.019], [0.931, 4.58, 5.237], [2.919, 4.649, 10.461], [5.73, 1.341, 9.923], [6.773, 6.732, 9.151], [6.747, 5.692, 6.392], [8.789, 5.63, 4.593], [7.004, 8.229, 0.794], [1.348, 10.564, 4.552], [9.524, 6.427, 9.561], [4.307, 5.89, 8.284], [10.358, 3.06, 8.703], [0.723, 1.91, 6.576], [9.907, 5.472, 6.918], [2.434, 4.126, 2.058], [5.59, 4.449, 10.423], [9.781, 0.446, 8.953], [8.513, 2.569, 10.587]], "Sn": [[1.731, 3.184, 0.414], [2.221, 9.215, 0.543], [1.029, 3.993, 3.401], [8.427, 5.313, 2.57], [5.781, 8.13, 2.408], [0.405, 6.648, 1.308], [8.454, 9.847, 7.819], [0.255, 3.814, 6.934], [6.103, 4.95, 8.445], [0.278, 9.453, 5.889], [6.116, 2.296, 3.504]]}}, "run_times": ["melt and quench on the learned potential PET-MAD-S 1.6 (with VASP's single points, to correct its pressure), 6 runs (100 to 103 atoms): 3,680 to 6,750 s each on 16 vCPUs (AMD EPYC, Intel Xeon).", "r²SCAN+rVV10 relaxation in VASP, 6 runs (100 to 103 atoms): 1,181 to 5,131 s each on 16 vCPUs (AMD EPYC, Intel Xeon).", "r²SCAN response to a field in VASP, 4 runs (100 to 103 atoms): 1,155 to 4,286 s each on 16 vCPUs (AMD EPYC, Intel Xeon).", "r²SCAN+rVV10 force constants in VASP, 4 runs (100 to 103 atoms): 1,511 to 2,379 s each on 16 vCPUs (AMD EPYC, Intel Xeon).", "r²SCAN+rVV10 elastic constants in VASP, 6 runs (100 to 103 atoms): 2,961 to 4,410 s each on 16 vCPUs (AMD EPYC).", "HSE06 levels in VASP, 4 runs (100 to 103 atoms): 243 to 435 s each on 16 vCPUs (AMD EPYC, Intel Xeon).", "r²SCAN optical spectrum in VASP, 4 runs (100 to 103 atoms): 1,439 to 2,312 s each on 16 vCPUs (AMD EPYC, Intel Xeon)."]}